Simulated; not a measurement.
{"material": "amorphous SiO₂/largely crystalline HfO₂ with an oxide layer of 75% Pm and 25% W", "family": "dipole layers between amorphous silica and largely crystalline hafnia", "design": {"dopant": "W", "codopant": "Pm", "share": 75}, "added_cations_1e14_per_cm2": {"Pm": 5.44, "W": 1.81}, "method": "Learned potentials made this structure. NEP89 quenched the two films, and PET-MAD relaxed them, and then, with every mass set to 25 u, melted the middle of the stack at 5000 K, held it at 3200 K for 4.5 ps, cooled it to 1400 K in 9 ps and then to 100 K, and relaxed it. r²SCAN in our DFT code at 500 eV (PAW, Γ point, dipole correction) then relaxed it for up to 12 steps, towards 0.12 eV/Å. Atoms tagged 0 stayed where the potentials put them, and those tagged 2 moved as one body. The undoped stacks' and crystalline oxides' values were calculated beforehand in our DFT code, with the same PAW files. A threshold shift is the vacuum step of a blank, which is the same stack with a layer of HfO₂, less this stack's. The learned potential is poor for open 4f shells, so it melted La in place of Pm, and only the DFT relaxation tells the two apart. There Pm is trivalent, with its 4f electrons held in the core, so their levels are left out of the gap.", "check_against_measurements": "This method missed its check: for six elements, differences between mean shifts were 0.32 V off, where 0.25 was allowed and predicting no change gives 0.44. That supports a large change's direction, and not its size. The other quantities are unchecked. No measured shift was compared for Pm. No measured shift was compared for W.", "limits": "There is no silicon channel, gate metal or fixed charge, and the layer was put at the interface by hand. The potentials have no explicit long-range electrostatics. PET-MAD's energies favour large dipoles more than r²SCAN's do, so it probably exaggerates differences between layers. The slab's free faces can set its gap. The melt's height is fixed by an assumed volume for each oxide, which the added thickness mostly repeats.", "note": "This is one small glass. Its step scatters from glass to glass by 0.6 to 1.2 V, depending on the layer, so only the mean of many is a prediction. A state's shares are as our DFT code divides it among the atoms, and another division would give other shares.", "caution": "Some of these results are doubtful; see the notes after them.", "zero_of_the_shifts": "The blank only adds HfO₂ to HfO₂, which should shift nothing, yet its vacuum step lies 0.26 ± 0.05 V from that of the stack with no layer, for an unknown cause. So the zero of these shifts is unsure by about that much, and those from the blank were mostly more negative than the measured ones.", "threshold_shift_of_all_cells_V": {"mean": -0.418, "standard_error": 0.075, "cells": 128, "mean_from_the_stack_with_no_layer": -0.153}, "r2SCAN": {"vacuum_step_hafnia_less_silica_eV": -2.293, "slab_gap_eV": 3.176, "highest_filled_state_shares": {"Si": 0.03, "O": 0.95, "Hf": 0.0, "W": 0.0, "Pm": 0.02}, "lowest_empty_state_shares": {"Si": 0.0, "O": 0.39, "Hf": 0.03, "W": 0.52, "Pm": 0.05}, "threshold_shift_V": 0.921, "largest_force_left_eV_per_angstrom": 0.082, "dopants": {"Pm": {"effective_coordination_number": 6.12, "oxygen_bond_angstrom": 2.408, "share_of_its_oxygens_on_Si": 0.41, "share_of_its_oxygens_on_Hf": 0.37}, "W": {"effective_coordination_number": 4.59, "oxygen_bond_angstrom": 1.843, "share_of_its_oxygens_on_Si": 0.0, "share_of_its_oxygens_on_Hf": 0.33}}, "Si_O_Si_bridges": 44, "oxygens_on_one_Si": 8, "O_O_bonds": 0}, "structure_from_the_learned_potentials": {"cell_angstrom": [10.5, 10.5, 30.0], "elements": "Si Si Si O Si O Si O O O O Si Si Si Si O O Si O Si Si O O Si O Si O O Si O O Si O Si O Si Si O Si Si Si O O O O O O O O Si O O O O Si O O O O O O O O O O O O O O O O O O Hf Hf O O O O O O O O O Hf O O O O O O O O Hf O O O Hf O Hf O O Hf O Hf Hf Hf O O O Hf O O Hf Hf O O Hf O O Hf Hf O O O Hf Hf O O Hf Hf O Hf O O O O Hf Hf O O Hf O O W O O Pm Pm Pm O O O O O Pm O O O O O Pm O Pm W O O", "tags": "10111100011101110101110110100110100001000111000001010100100100000101011121111211211122212221211122121122112222222211222211212111121121211212122111111111111111111111111", "positions_angstrom": [[2.855, 7.626, 13.267], [4.583, 10.281, 6.354], [4.416, 6.327, 10.828], [0.89, 0.256, 11.645], [1.576, 5.011, 13.909], [8.216, 3.7, 10.344], [7.96, 3.932, 8.739], [3.571, 0.845, 5.596], [2.392, 4.998, 7.858], [1.577, 2.463, 12.799], [5.661, 6.882, 9.906], [8.762, 7.478, 12.299], [2.43, 1.911, 6.113], [4.33, 0.72, 11.602], [4.33, 3.28, 10.531], [3.389, 0.632, 10.226], [4.439, 0.126, 7.956], [1.489, 3.477, 11.497], [9.932, 1.533, 7.612], [9.149, 2.5, 10.994], [0.632, 9.168, 11.588], [4.018, 6.91, 12.324], [4.771, 2.489, 9.134], [1.735, 0.849, 12.884], [4.828, 4.75, 10.902], [3.667, 1.329, 8.758], [3.073, 6.521, 9.966], [2.744, 3.464, 5.684], [8.448, 7.494, 6.91], [9.758, 8.866, 12.405], [3.401, 8.356, 14.595], [3.612, 7.319, 6.641], [1.617, 4.882, 12.276], [7.721, 10.218, 6.172], [0.664, 5.128, 5.992], [2.115, 6.365, 8.689], [6.062, 6.389, 8.379], [8.925, 2.031, 12.514], [2.249, 4.91, 6.233], [8.604, 1.15, 8.466], [9.87, 1.815, 6.008], [2.692, 3.335, 10.447], [0.417, 8.7, 10.07], [9.062, 6.937, 10.764], [9.361, 3.34, 5.671], [0.924, 1.578, 5.543], [7.606, 2.42, 8.281], [9.434, 7.773, 8.188], [8.337, 8.736, 5.87], [10.078, 7.388, 9.594], [4.711, 6.505, 7.519], [4.76, 2.3, 11.738], [7.852, 10.403, 7.785], [1.868, 6.878, 18.818], [9.651, 4.77, 6.414], [9.295, 4.494, 7.987], [0.635, 6.219, 9.291], [6.132, 10.405, 5.827], [3.072, 6.178, 5.584], [9.235, 6.511, 13.467], [4.128, 8.732, 6.054], [7.008, 7.414, 7.604], [8.808, 6.131, 6.08], [6.715, 4.896, 8.369], [2.352, 7.602, 7.65], [0.183, 4.439, 14.507], [8.712, 0.802, 5.429], [1.925, 8.48, 12.259], [2.51, 1.845, 7.74], [8.93, 1.12, 10.061], [7.324, 8.124, 12.472], [0.133, 3.123, 10.743], [8.676, 1.648, 24.498], [3.062, 6.905, 20.483], [8.751, 10.354, 20.452], [4.615, 5.101, 17.148], [7.446, 1.396, 20.311], [8.646, 3.398, 22.543], [5.616, 10.33, 11.75], [0.918, 5.425, 16.946], [0.992, 8.634, 24.571], [4.567, 8.605, 20.882], [6.898, 6.594, 19.306], [1.883, 3.479, 18.697], [4.801, 5.136, 23.028], [8.68, 8.64, 24.507], [8.644, 10.387, 22.551], [1.048, 8.447, 16.839], [5.921, 3.389, 22.731], [3.431, 1.64, 24.51], [8.649, 6.898, 22.542], [4.542, 1.676, 20.945], [0.676, 6.892, 22.742], [3.046, 3.401, 20.441], [2.115, 10.324, 18.565], [9.466, 5.154, 20.742], [3.432, 8.631, 24.498], [7.39, 6.889, 24.124], [2.041, 8.716, 20.53], [10.056, 5.144, 23.029], [6.892, 3.758, 19.533], [5.391, 2.787, 14.961], [7.385, 3.394, 24.124], [3.397, 6.869, 22.55], [8.563, 7.051, 20.36], [3.272, 10.38, 20.365], [10.056, 8.639, 23.041], [3.391, 10.393, 22.553], [3.392, 3.38, 22.544], [3.43, 5.127, 24.504], [10.057, 1.641, 23.036], [0.99, 1.642, 24.566], [0.987, 5.142, 24.562], [7.388, 10.391, 24.132], [5.768, 8.499, 19.101], [9.799, 6.995, 18.781], [0.669, 3.391, 22.745], [2.141, 10.387, 24.141], [6.241, 8.637, 24.555], [0.67, 10.389, 22.758], [8.635, 3.246, 20.39], [5.478, 5.148, 18.954], [6.235, 5.14, 24.553], [4.414, 3.237, 18.906], [8.677, 5.148, 24.495], [0.596, 5.169, 18.859], [5.796, 1.793, 19.298], [9.994, 10.413, 18.853], [2.055, 1.59, 20.408], [2.14, 6.883, 24.135], [0.746, 8.659, 18.857], [4.946, 10.419, 19.085], [4.8, 1.641, 23.034], [9.892, 8.617, 20.864], [6.238, 1.646, 24.557], [9.883, 1.633, 20.908], [7.372, 8.849, 20.39], [4.808, 8.635, 23.031], [0.748, 1.639, 18.761], [5.916, 10.39, 22.747], [1.709, 6.657, 14.068], [2.14, 3.387, 24.132], [5.922, 6.886, 22.733], [4.495, 5.117, 20.795], [6.977, 8.625, 16.225], [2.841, 4.542, 14.786], [4.377, 6.97, 18.947], [3.134, 6.755, 16.564], [3.252, 3.237, 16.58], [9.991, 2.291, 14.739], [1.05, 0.479, 14.291], [4.26, 1.071, 16.478], [1.081, 1.712, 16.783], [9.853, 3.29, 18.803], [5.194, 8.352, 16.967], [9.849, 6.831, 15.564], [7.455, 6.913, 16.245], [1.894, 5.131, 20.612], [7.791, 1.517, 15.03], [6.049, 10.098, 15.105], [6.636, 1.837, 17.441], [2.462, 10.176, 16.029], [7.429, 9.256, 17.831], [7.515, 10.286, 12.949], [6.079, 1.413, 15.768], [3.292, 0.437, 12.857], [8.415, 9.082, 15.194]]}, "structure_after_r2SCAN": {"cell_angstrom": [10.5, 10.5, 30.0], "elements": "Si Si Si O Si O Si O O O O Si Si Si Si O O Si O Si Si O O Si O Si O O Si O O Si O Si O Si Si O Si Si Si O O O O O O O O Si O O O O Si O O O O O O O O O O O O O O O O O O Hf Hf O O O O O O O O O Hf O O O O O O O O Hf O O O Hf O Hf O O Hf O Hf Hf Hf O O O Hf O O Hf Hf O O Hf O O Hf Hf O O O Hf Hf O O Hf Hf O Hf O O O O Hf Hf O O Hf O O W O O Pm Pm Pm O O O O O Pm O O O O O Pm O Pm W O O", "tags": "10111100011101110101110110100110100001000111000001010100100100000101011121111211211122212221211122121122112222222211222211212111121121211212122111111111111111111111111", "positions_angstrom": [[2.888, 7.667, 13.164], [4.583, 10.281, 6.354], [4.442, 6.351, 10.784], [1.008, 0.298, 11.432], [1.612, 5.02, 13.793], [8.22, 3.7, 10.344], [7.96, 3.932, 8.739], [3.571, 0.845, 5.596], [2.392, 4.998, 7.858], [1.607, 2.483, 12.669], [5.685, 6.924, 9.89], [8.839, 7.559, 12.262], [2.43, 1.911, 6.113], [4.421, 0.777, 11.577], [4.336, 3.32, 10.493], [3.447, 0.632, 10.233], [4.439, 0.126, 7.956], [1.501, 3.526, 11.38], [9.932, 1.533, 7.612], [9.206, 2.519, 10.925], [0.678, 9.225, 11.449], [4.06, 6.956, 12.265], [4.771, 2.489, 9.134], [1.796, 0.867, 12.713], [4.858, 4.782, 10.856], [3.667, 1.329, 8.758], [3.084, 6.532, 9.952], [2.744, 3.464, 5.684], [8.448, 7.494, 6.91], [9.758, 9.022, 12.216], [3.464, 8.408, 14.473], [3.612, 7.319, 6.641], [1.616, 4.928, 12.159], [7.721, 10.218, 6.172], [0.664, 5.128, 5.992], [2.115, 6.365, 8.689], [6.062, 6.389, 8.379], [9.078, 2.027, 12.441], [2.249, 4.91, 6.233], [8.604, 1.15, 8.466], [9.87, 1.815, 6.008], [2.709, 3.383, 10.349], [0.5, 8.672, 9.966], [9.047, 6.998, 10.724], [9.361, 3.34, 5.671], [0.924, 1.578, 5.543], [7.606, 2.42, 8.281], [9.434, 7.773, 8.188], [8.337, 8.736, 5.87], [10.098, 7.377, 9.568], [4.711, 6.505, 7.519], [4.72, 2.379, 11.74], [7.852, 10.403, 7.785], [2.079, 6.937, 18.474], [9.651, 4.77, 6.414], [9.295, 4.494, 7.987], [0.638, 6.189, 9.294], [6.132, 10.405, 5.827], [3.072, 6.178, 5.584], [9.52, 6.637, 13.347], [4.128, 8.732, 6.054], [7.008, 7.414, 7.604], [8.808, 6.131, 6.08], [6.715, 4.896, 8.369], [2.352, 7.602, 7.65], [0.238, 4.424, 14.386], [8.712, 0.802, 5.429], [1.918, 8.518, 12.205], [2.51, 1.845, 7.74], [8.942, 1.112, 10.055], [7.403, 8.148, 12.585], [0.165, 3.154, 10.605], [8.926, 1.693, 24.085], [3.313, 6.959, 20.089], [8.982, 10.402, 20.033], [4.754, 5.139, 16.775], [7.697, 1.456, 19.942], [8.895, 3.444, 22.13], [5.774, 10.496, 11.695], [1.115, 5.553, 16.627], [1.241, 8.679, 24.158], [4.812, 8.638, 20.487], [7.118, 6.636, 18.914], [2.136, 3.556, 18.299], [5.05, 5.181, 22.614], [8.929, 8.686, 24.094], [8.893, 10.433, 22.138], [1.258, 8.499, 16.499], [6.17, 3.435, 22.318], [3.68, 1.686, 24.096], [8.898, 6.944, 22.129], [4.777, 1.732, 20.554], [0.925, 6.938, 22.329], [3.301, 3.458, 20.034], [2.355, 10.367, 18.172], [9.724, 5.208, 20.319], [3.681, 8.677, 24.085], [7.639, 6.935, 23.711], [2.292, 8.778, 20.16], [10.305, 5.19, 22.616], [7.13, 3.803, 19.124], [5.579, 2.89, 14.752], [7.634, 3.439, 23.711], [3.646, 6.915, 22.136], [8.783, 7.109, 19.937], [3.52, 10.428, 19.953], [10.306, 8.684, 22.627], [3.64, 10.438, 22.14], [3.641, 3.426, 22.131], [3.679, 5.172, 24.091], [10.306, 1.687, 22.623], [1.239, 1.688, 24.153], [1.236, 5.187, 24.148], [7.637, 10.437, 23.719], [6.001, 8.536, 18.689], [10.001, 7.075, 18.358], [0.918, 3.437, 22.332], [2.39, 10.433, 23.728], [6.49, 8.682, 24.142], [0.919, 10.434, 22.345], [8.87, 3.294, 19.977], [5.699, 5.196, 18.518], [6.484, 5.186, 24.14], [4.658, 3.267, 18.494], [8.926, 5.194, 24.081], [0.826, 5.216, 18.512], [6.045, 1.845, 18.934], [10.233, 10.485, 18.446], [2.308, 1.646, 20.002], [2.389, 6.929, 23.721], [0.979, 8.723, 18.504], [5.193, 10.466, 18.714], [5.049, 1.686, 22.62], [10.142, 8.673, 20.448], [6.487, 1.692, 24.144], [10.136, 1.682, 20.497], [7.618, 8.89, 20.0], [5.057, 8.681, 22.618], [0.996, 1.702, 18.379], [6.165, 10.436, 22.334], [1.804, 6.668, 14.005], [2.39, 3.433, 23.719], [6.171, 6.931, 22.32], [4.75, 5.152, 20.388], [7.224, 8.659, 15.857], [2.925, 4.544, 14.586], [4.591, 7.005, 18.548], [3.229, 6.756, 16.249], [3.53, 3.23, 16.251], [10.141, 2.285, 14.523], [1.066, 0.445, 14.08], [4.425, 1.061, 16.102], [1.364, 1.791, 16.417], [10.09, 3.331, 18.4], [5.459, 8.344, 16.615], [10.082, 6.966, 15.425], [7.753, 6.955, 15.92], [2.14, 5.175, 20.244], [7.951, 1.519, 14.728], [6.259, 10.11, 14.759], [6.854, 1.817, 17.098], [2.574, 10.247, 15.702], [7.648, 9.301, 17.482], [7.702, 10.354, 12.78], [6.238, 1.43, 15.441], [3.356, 0.455, 12.817], [8.725, 9.196, 14.973]]}, "notes_on_the_results": {"known_limit": "Where our DFT code holds a lanthanide's 4f shell in the core, it uses pslibrary's PAW files with an added f projector. That projector was set by agreement with VASP, so a repeat in VASP isn't wholly independent. "}, "run_times": ["melt and quench of 2 cells with the learned potential PET-MAD, 64 runs (167 atoms): 3,200 to 5,192 s each on 4 vCPUs (AMD EPYC, Intel Xeon).", "r²SCAN relaxation in our DFT code, 128 runs (167 atoms): 168 to 844 s each on 16 vCPUs (AMD EPYC, Intel Xeon).", "HSE06 single point in our DFT code, 4 runs (167 atoms): 476 to 1,114 s each on 16 vCPUs (AMD EPYC, Intel Xeon)."]}